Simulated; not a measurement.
{"material": "amorphous Ge₄₀Se₆₀", "nominal_atomic_percent": {"Ge": 40.0, "Se": 60.0}, "how_its_cells_were_made": "A learned potential (a NEP) cooled 6 melts of about 100 atoms (starting temperature 1200 K) at 0.7 K/ps, under 0.3 GPa, and another, PET-MAD, annealed them. VASP, in r²SCAN+rVV10 without spin, then relaxed each glass's atoms and volume at 0 K. The melts were cooled under a load, which was chosen to bring six trial glasses near their measured densities. So fast a quench leaves more disorder than a real glass has, and the composition may really crystallise or unmix.", "cell": "Number 3 of 6. One cell's values scatter about the glass's.", "atoms_in_the_cell": {"Ge": 40, "Se": 60}, "structure": {"method": "A learned potential's quench, last relaxed in r²SCAN+rVV10 by our DFT code.", "cubic_cell_side_angstrom": 14.092, "positions_angstrom": {"Ge": [[4.2, 9.02, 8.95], [7.62, 12.17, 1.93], [8.73, 2.62, 11.51], [13.24, 13.89, 7.43], [4.9, 7.15, 5.67], [13.53, 3.08, 0.7], [9.79, 2.63, 6.35], [11.17, 10.08, 10.18], [1.92, 5.58, 11.66], [1.21, 7.42, 8.5], [0.97, 10.31, 0.86], [5.57, 12.28, 8.13], [8.77, 6.36, 0.6], [8.87, 4.77, 4.0], [6.37, 2.88, 8.79], [7.54, 8.61, 3.23], [12.5, 10.71, 5.39], [12.39, 12.44, 10.08], [0.56, 2.22, 11.27], [13.57, 13.31, 13.4], [0.55, 6.5, 0.98], [4.62, 1.2, 13.02], [9.39, 7.81, 12.05], [3.32, 0.52, 6.93], [2.66, 6.0, 3.93], [11.1, 12.74, 2.75], [7.05, 13.52, 11.07], [4.74, 10.03, 1.5], [9.47, 6.54, 5.83], [12.2, 2.3, 11.95], [1.44, 2.96, 5.4], [9.5, 1.69, 3.15], [4.44, 13.42, 2.79], [13.28, 13.48, 1.78], [1.68, 1.78, 8.86], [12.42, 8.29, 7.4], [10.67, 5.59, 9.14], [5.2, 4.22, 11.76], [2.12, 2.03, 3.0], [7.7, 10.13, 9.9]], "Se": [[0.01, 9.04, 5.92], [7.3, 4.57, 10.59], [12.88, 5.2, 1.8], [7.03, 0.47, 13.15], [3.3, 3.02, 6.95], [1.0, 5.17, 9.55], [11.11, 13.52, 8.3], [7.16, 7.97, 5.58], [9.62, 7.81, 2.34], [3.29, 0.2, 0.95], [13.73, 12.78, 5.4], [10.89, 3.02, 10.01], [13.77, 2.19, 7.24], [4.17, 6.36, 11.63], [9.65, 12.76, 0.87], [5.63, 7.88, 2.05], [0.84, 5.31, 5.28], [7.35, 7.67, 13.28], [5.73, 0.12, 6.8], [10.77, 9.95, 6.88], [12.94, 8.28, 9.69], [0.95, 12.04, 2.49], [0.04, 8.52, 2.12], [4.88, 12.93, 10.32], [7.77, 2.71, 4.83], [11.15, 2.6, 14.06], [2.85, 0.13, 4.45], [2.22, 8.92, 10.17], [3.06, 9.71, 13.96], [1.37, 0.24, 12.45], [0.45, 7.1, 12.77], [13.68, 1.49, 2.85], [11.0, 3.51, 4.29], [4.06, 11.15, 3.45], [10.35, 5.82, 12.96], [5.28, 3.42, 13.95], [4.4, 2.52, 10.3], [8.84, 4.81, 7.52], [8.94, 8.04, 9.66], [8.07, 1.01, 9.56], [13.8, 10.97, 13.02], [10.17, 13.85, 4.6], [3.06, 8.26, 4.66], [7.78, 10.86, 3.89], [6.68, 0.06, 2.88], [7.95, 4.48, 1.76], [4.57, 6.82, 8.01], [8.59, 11.68, 11.48], [2.69, 5.63, 1.58], [1.9, 3.53, 12.8], [12.01, 5.98, 6.98], [11.65, 13.9, 12.01], [3.98, 10.73, 7.28], [11.54, 10.48, 3.25], [6.27, 11.29, 0.21], [10.92, 9.52, 12.59], [4.78, 5.08, 4.53], [5.63, 9.46, 10.79], [0.51, 13.16, 9.23], [7.71, 11.29, 7.85]]}}, "density": {"method": "The volume that VASP's r²SCAN+rVV10 gave after the learned potential's quench.", "known_error": "It was about 4% under the measured density in 32 chalcogenide glasses and films.", "g_per_cm3": 4.54}, "thermal_conductivity": {"method": "Calculated by the harmonic theory of Allen and Feldman, in r²SCAN+rVV10 without spin, by our plane-wave PAW DFT code. That relaxed the cell's atoms again at its volume, to 0.003 eV/Å, and found its force constants by perturbation theory, at 300 eV and Γ. They were interpolated to 4×4×4 wavevectors, with the long-ranged forces of the Born charges. A mode's diffusivity sums its couplings to the others by the heat flux, and we gave that sum's delta function a Gaussian's standard deviation of 0.41 meV, which is four spacings of the lower half of the modes. The modes have Bose–Einstein statistics, and the structure is frozen at every temperature. Anharmonicity, the long free paths of sound waves, any electrons' heat and a film's interfaces are left out.", "known_error": "It usually reads low, and it failed its check on changes. For about 35 chalcogenide glasses and films at room temperature, it gave a median of about 0.75 of the measured value, and 0.6 to 1.15 for eight in ten. Most bulk selenides read about 0.7, as did Ge₂Sb₂Te₅, the best-measured film, while one laboratory's films and two Te-rich glasses mostly read high. It followed the changes among bulk Ge–Ga–Se glasses, but among like tellurides it did worse than assuming none. Other temperatures are unchecked, and many such glasses soften or crystallise below 600 K.", "at_300_k_w_per_m_k": 0.192, "along_x_y_and_z_at_300_k_w_per_m_k": [0.188, 0.2, 0.187], "by_temperature_w_per_m_k": {"100 K": 0.17, "150 K": 0.182, "200 K": 0.187, "250 K": 0.19, "300 K": 0.192, "400 K": 0.193, "500 K": 0.194, "600 K": 0.194}}, "dielectric_response": {"method": "Perturbation theory in r²SCAN+rVV10 by our DFT code, on one shifted k-point, with the ions' part from the harmonic modes at Γ. One soft mode can dominate that part in a cell.", "known_error": "These weren't checked against measurements, and defect levels in a quenched cell's gap can inflate them. In 99 chalcogenide cells the electronic constant was a median 6% above that of a method in VASP, and the static one 9%.", "electronic_dielectric_constant": 8.69, "static_dielectric_constant": 19.7, "mean_born_charges_e": {"Ge": 2.34, "Se": -1.56}}, "run_times": ["r²SCAN+rVV10 relaxation, perturbation theory with a field and Allen–Feldman sums in our DFT code (100 atoms): 907 s on 16 vCPUs (AMD EPYC)."]}